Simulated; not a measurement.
{"formula": "K2LaBiTe4", "space_group": "P2/m", "property": "band gap", "method": {"name": "HSE06, without phonons or spin–orbit coupling, but for the values that name the coupling", "program": "dft", "known_error": "In our tests on 56 compounds of Tl, Pb or Bi, HSE06 without spin–orbit coupling missed the measured gap by 0.5 eV on average, and was usually too wide."}, "notes": ["The change that spin–orbit coupling makes to the gap is from HSE06 made self-consistent with it.", "In our tests on 16 gaps under 4 eV, HSE06 with the coupling was 0.2 eV narrower than measured on average, and it can be 1 eV narrower in an ionic crystal.", "Coordinates of k are in the reciprocal axes of the conventional cell."], "structure": {"cell": {"a": 8.001, "b": 4.612, "c": 8.545, "beta": 108.18}, "sites": [["K", "1a", 0, 0, 0], ["K", "1e", 0.5, 0.5, 0], ["La", "1f", 0, 0.5, 0.5], ["Bi", "1g", 0.5, 0, 0.5], ["Te", "2m", 0.2456, 0, 0.7196], ["Te", "2n", 0.267, 0.5, 0.2833]], "relaxed_in": "r²SCAN+rVV10", "starting_structure": "a calculated one from the Alexandria database"}, "values": {"band_gap_eV": 2.11, "gap_type": "indirect", "valence_top_at": "Γ", "conduction_bottom_at": "zone-boundary point k = (0, 0, 0.5)", "least_direct_gap_eV": 2.23, "least_direct_gap_at": "zone-boundary point k = (0, 0, 0.5)", "band_gap_with_spin_orbit_eV": 1.4, "least_direct_gap_with_spin_orbit_eV": 1.56}, "ground_state": {"method": "r²SCAN+rVV10", "program": "dft", "energy_above_hull_meV_per_atom": 11, "band_gap_eV": 1.79, "band_gap_with_spin_orbit_eV": 1.16, "magnetic_order": "none"}, "run_times": {"this_property": ["HSE06 single point with band energies, 2 runs (8 atoms): 15 s (12 k-points, bands at 2 k-points) and 20 s (45 k-points, bands at 8 k-points) on 16 vCPUs (Intel Xeon).", "HSE06+SOC single point with band energies (8 atoms, 12 k-points, bands at 2 k-points): 74 s on 16 vCPUs (Intel Xeon).", "Together these used 29 vCPU-minutes."]}}